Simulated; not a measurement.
{"formula": "MoPt5Zn4", "space_group": "P4/mmm", "property": "relaxed structure and formation energy", "method": {"name": "r²SCAN", "program": "our DFT code", "known_error": "On alloys and other crystals with few anions or none in our tests, it missed measured formation enthalpies by 0.05 eV per atom and volumes by 1.5% on average. Its competing phases and elements may have used any of our builds. Put on one zero, their energies agreed within 0.13 meV per atom in nine of ten, but about one magnetic run in fifty ended in another state."}, "notes": ["A learned potential took the relaxation's first steps, and DFT finished it. No distortion of lower symmetry was looked for, except any that an order of spins or orbitals brings, so the crystal may be unstable against one.", "The values with spin–orbit coupling rest on a further run, with no atom moved. All the others leave it out. In our tests on six compounds, our DFT code and VASP differed by 0.01 eV per atom on average in the coupling's effect on the formation energy.", "The hull is built from a list of measured and predicted phases of these elements, in the same method. Most of those were relaxed by a learned potential and then loosely by DFT, which in a few left the potential's cell as it was.", "In our tests the cohesive energies of 22 transition metals missed by 0.4 eV per atom on average, and a compound carries its elements' errors in proportion.", "The states at the Fermi level are averaged over about 0.1 eV.", "A label such as Pt1 counts that element's sites, in the structure's order.", "The formation energy is relative to bcc Mo, fcc Pt and hcp Zn.", "Our list of phases has no other structure of this formula, so none was compared."], "values": {"formation_energy_eV_per_atom": -0.561, "energy_above_hull_meV_per_atom": 14, "cohesive_energy_eV_per_atom": 4.55, "band_gap_eV": 0.0, "states_at_fermi_level_per_eV_per_atom": 0.32, "unenhanced_sommerfeld_coefficient_mJ_per_K2_per_mol_of_atoms": 0.75, "density_g_per_cm3": 15.41, "volume_Å3_per_atom": 14.36, "magnetic_order": "none", "list_of_orders": [{"order": "spins opposed in all of the Mo–Mo pairs at 2.81 Å and none at 18.24 Å (0.5 μB on Mo)", "energy_meV_per_magnetic_atom": -7.3}, {"order": "spins opposed in all of the Mo–Mo pairs at 2.81 Å and all at 18.24 Å (0.4 μB on Mo)", "energy_meV_per_magnetic_atom": -2.5}, {"order": "no moments", "energy_meV_per_magnetic_atom": 0}], "formation_energy_with_spin_orbit_eV_per_atom": -0.535, "band_gap_with_spin_orbit_eV": 0.0, "states_at_fermi_level_with_spin_orbit_per_eV_per_atom": 0.32, "dimensions_of_bonding": 3, "is_polar": false, "nearest_neighbours_Å": {"Pt–Zn": 2.67, "Mo–Pt": 2.76}, "neighbours": {"Mo": "8 Pt at 2.76 Å and 4 Mo at 2.80 Å [cuboctahedron]", "Pt1": "8 Zn at 2.67 Å and 4 Pt at 2.80 Å [cuboctahedron]", "Pt2": "4 Zn at 2.72 Å, 4 Mo at 2.76 Å and 4 Pt at 2.80 Å [cuboctahedron]", "Pt3": "8 Zn at 2.67 Å and 4 Pt at 2.80 Å [cuboctahedron]", "Zn1": "8 Pt (4 at 2.67 and 4 at 2.72 Å) and 4 Zn at 2.80 Å [cuboctahedron]", "Zn2": "8 Pt at 2.67 Å and 4 Zn at 2.80 Å [cuboctahedron]"}, "shortest_distances_of_other_pairs_Å": {"Mo–Zn": 3.79}, "lowest_mixture_of_other_formulas": [{"formula": "PtZn", "space_group": "P4/mmm", "share_of_atoms": 0.8, "formation_energy_eV_per_atom": -0.632, "structure_is_from": "the Materials Project"}, {"formula": "MoPt", "space_group": "Pmma", "share_of_atoms": 0.2, "formation_energy_eV_per_atom": -0.348, "structure_is_from": "the Materials Project"}], "energy_above_that_mixture_meV_per_atom": 14}, "structure": {"cell": {"a": 2.803, "c": 18.283}, "sites": [["Mo", "1a", 0, 0, 0], ["Pt", "1d", 0.5, 0.5, 0.5], ["Pt", "2h", 0.5, 0.5, 0.1054], ["Pt", "2h", 0.5, 0.5, 0.3046], ["Zn", "2g", 0, 0, 0.2071], ["Zn", "2g", 0, 0, 0.4023]], "relaxed_in": "r²SCAN", "before_relaxation": {"source": "a calculated one from the Alexandria database", "space_group": "P4/mmm", "cell": {"a": 2.825, "c": 18.538}, "sites": [["Mo", "1a", 0, 0, 0], ["Pt", "1d", 0.5, 0.5, 0.5], ["Pt", "2h", 0.5, 0.5, 0.1046], ["Pt", "2h", 0.5, 0.5, 0.304], ["Zn", "2g", 0, 0, 0.2064], ["Zn", "2g", 0, 0, 0.4018]]}}, "notes_on_the_results": {"notes": ["This is the lowest state found from eight collinear starts. The list's distances and energies, per Mo, are from rougher runs with fewer k-points, on the structure relaxed from parallel spins. With the two compared states relaxed and with the full k-points, the lowest of them no longer lies lower."]}, "run_times": {"relaxation_and_ground_state": ["The learned potential PET-MAD, first guess at the structure, which DFT may not use (10 atoms): 16 s on 4 vCPUs (AMD EPYC).", "Our DFT code, r²SCAN single point, 11 runs: from 8 s (10 atoms, 242 k-points, light settings) to 37 s (20 atoms, 121 k-points, spin-polarised, light settings) on 4 vCPUs (AMD EPYC), summing to 3.1 min.", "Our DFT code, r²SCAN single point, 6 runs (20 atoms, spin-polarised): from 13 s (128 k-points, light settings) to 31 s (324 k-points) on 16 vCPUs (AMD EPYC), summing to 2.1 min.", "Our DFT code, r²SCAN relaxation, 5 runs: from 9 s (10 atoms, 676 k-points, 4 steps) to 47 s (20 atoms, 324 k-points, spin-polarised, 4 steps) on 16 vCPUs (AMD EPYC), summing to 95 s.", "Our DFT code, r²SCAN single point with band energies (10 atoms, 392 k-points, bands at 181 k-points): 10 s on 16 vCPUs (AMD EPYC).", "Our DFT code, r²SCAN single point with density of states (10 atoms, 162 k-points, 1,296-point k-mesh for the density of states): 18 s on 4 vCPUs (AMD EPYC).", "Our DFT code, r²SCAN+SOC single point with density of states (10 atoms, 162 k-points, 1,296-point k-mesh for the density of states): 18 s on 16 vCPUs (AMD EPYC).", "Together these used 81 vCPU-minutes."]}}